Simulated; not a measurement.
{"formula": "Cu2CdSnSe4", "space_group": "I-42m", "property": "core-level shift in X-ray photoemission", "of": {"line": "Cd 3d", "reference": "cadmium, in space group 194"}, "method": {"name": "r²SCAN without spin–orbit coupling, with a core electron taken out of one atom in a supercell of 64 atoms, and the valence electrons relaxed (ΔSCF). Our own script subtracts the reference crystal's result", "program": "VASP 6.6.1", "known_error": "In our tests on 43 lines of metals it missed the measured shifts by 0.3 eV on average, and Pd's and Pt's in intermetallics were about 0.6 too high."}, "notes": ["A positive shift is a higher binding energy than the reference's. The initial-state part is from the level's depth in the ground state, and the screening part is positive where the hole is screened less well than in the reference. Satellites, vibrations and surfaces are left out.", "The level's depth is from the crystal's own cell, and the screening part from two runs of the supercell with the same settings, with the hole and without. There the hole's atom is a species of its own, and the others may have softer PAW files.", "The reference was calculated at its measured structure.", "The remaining notes are on the crystal's structure and ground state.", "r²SCAN puts Cu's and Ag's filled d levels too high, so such a compound's gap is typically 0.6 to 1.1 eV too narrow, and can close."], "caution": "Some of these results are doubtful; see the notes after them.", "structure": {"cell": {"a": 5.853, "c": 11.467}, "sites": [["Cu", "4d", 0, 0.5, 0.25], ["Cd", "2a", 0, 0, 0], ["Sn", "2b", 0, 0, 0.5], ["Se", "8i", 0.2441, 0.2441, 0.3595]], "relaxed_in": "r²SCAN", "starting_structure": "a measured one from the Crystallography Open Database"}, "values": {"binding_energy_from_the_fermi_level_eV": 405.05, "binding_energy_shift_eV": -0.15, "initial_state_part_eV": -0.77, "screening_part_eV": 0.62, "counted_from": "the Fermi level", "reference_counted_from": "the Fermi level"}, "ground_state": {"method": "r²SCAN", "program": "our DFT code", "energy_above_hull_meV_per_atom": 7, "magnetic_order": "none"}, "notes_on_the_results": {"notes": ["The crystal has too few states at the Fermi level to take the hole's electron, so the supercell is left charged, with no correction for that. The energies may be too low by 0.1 to 0.3 eV."]}, "run_times": {"this_property": ["VASP, r²SCAN ground state with its core levels, 2 runs: 35 s (2 atoms, 5,808 k-points) and 64 s (8 atoms, 432 k-points) on 16 vCPUs (AMD EPYC).", "VASP, r²SCAN ΔSCF core-level binding energy from a ground state and a core-hole run, 3 runs: from 3.3 min (36 atoms, 48 k-points) to 19 min (64 atoms, 16 k-points) on 16 vCPUs, summing to 33 min.", "Together these used 9.2 vCPU-hours.", "Its runs, timed or not, include those on its reference."]}}